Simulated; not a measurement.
{"film": "porous organosilicate glass (SiCOH) with two methyl groups to three Si", "guest": "Sc", "charge": "+1", "method": "Plane-wave PAW DFT in our DFT code, at Γ, in fixed periodic cells with one added atom of the guest. Many starts were proposed by a learned potential, and r²SCAN found every structure here, with a cutoff of 330 eV, coarse grids and a held total spin. Energies are single points at those structures, with a free spin and the program's search for lower electronic states, in r²SCAN, r²SCAN+rVV10 and PBEsol at 570 eV, and in HSE06 and DD-PBE0 at 510 eV. (The cutoffs are smooth, and the program's warnings quote their upper ends, 10% higher.) Another method may prefer another site, spin or path than r²SCAN's. DD-PBE0 is PBE0 with 1/ε∞ of exact exchange, here 0.54. A full shell with a wide gap was tested for a magnetic state only in r²SCAN. There is no spin–orbit coupling, and no thermal or zero-point term. A cell's highest filled and lowest empty Kohn–Sham levels are given where they lie at the guest, shifted for its images, which can put them outside the gap.", "cells": "The film is modelled by 5 periodic cells, with no surface, which were chosen from 12 for a low energy and a wide gap. Each was built from chosen groups, with no dangling bond, by Wooten, Winer and Weaire's bond switching on our own rough springs, at a chosen 1.12 g/cm³ and around a pore about 1 nm wide, so its chemistry is assumed, and a deposited film has more defects. The learned potential PET-MAD-S 1.6 then relaxed each, with or without a brief anneal, and kept whichever of 50 or more local disturbances lowered it, and r²SCAN+rVV10 relaxed it to zero stress. This record uses 3 of them.", "check_against_measurements": "This film and charge haven't been checked. In the method's main check, which it missed, singly charged ions' barriers in SiO₂ and As₂Se₃ were about a quarter too low. Six looser comparisons were from 56% too low to 31% too high, and four disputed or doubtful measurements were missed by factors of 2 to 9.", "known_errors": "Cells' barriers scatter by a median 21% of their mean. A missed chain leaves a barrier too high, and a missed site too low. Searched twice as hard from another seed, 11 barriers under 2.8 eV moved by a mean of 7% (37% at worst). Higher ones are usually too high: 11 moved by a mean of 12% (39% at worst), mostly downwards. The RPA, at r²SCAN's structures, differed from 113 full shells' barriers by a mean of 4%, and VASP's r²SCAN from 14 barriers by 1%. In cells four times as large, 9 barriers at charge +1 moved by a mean of 1.4%, and 3 other saddles weren't found again. Real films have rarer and deeper traps, and other defects, than a few small cells do.", "film_alone": {"atoms_in_a_cell": {"Si": 27, "C": 18, "O": 45, "H": 54}, "density_g_per_cm3": 1.29, "r²SCAN_permittivity_at_Γ_as_a_median_of_three_cells": {"static": 2.59, "optical": 1.85}, "gap_at_Γ_eV": {"r²SCAN": 6.39, "r²SCAN+rVV10": 6.26, "PBEsol": 5.65, "HSE06": 7.02, "DD-PBE0": 10.24}}, "definitions": "A cell's barrier is the highest top on the lowest chain of hops found that takes the guest from its lowest site to a site at least 10 Å away, and counts from the lowest site. The search, in r²SCAN, pulled the guest from the low sites in many directions, ran elastic bands between some of them, converged the saddles that mattered, and relaxed to both sides of each. The other methods were run only at the first site and r²SCAN's one or two highest tops, so they can miss their own highest. It's that atom's own barrier, with no field and no other defect. The charge is the whole cell's, and the barrier has no correction for its images. The film's strain energy is that of its atoms as they stand, with the guest taken away, over the untouched film. Its lasting change compares the last site with the first, each emptied and relaxed. Two of the film's atoms count as bonded up to 0.33 Å over their covalent radii's sum, unless both are Si, Ge, B or P and they share two or more N, O or C neighbours. A bond is listed as broken or made only if their distance also changes by over 0.5 Å, and a metal's contacts with metals, Si or Ge aren't listed.", "this_charge's_mean_energy_over_the_stablest_at_mid-gap_eV": {"r²SCAN": 0.0, "HSE06": 0.0}, "mean_barrier_eV": {"r²SCAN": 3.07, "r²SCAN+rVV10": 3.03, "PBEsol": 2.9, "HSE06": 3.13, "DD-PBE0": 3.22}, "methods_spread_percent_of_r²SCAN's": 10, "methods_agree_on_the_cells'_order": true, "rates": {"about": "log₁₀ of the rate a second of such a move, from each method's mean barrier, with an assumed prefactor of 10¹³ a second, no field, and the film and the charge unchanged. An error of 0.2 eV is 1.5 powers of ten at 400 °C.", "100 °C": {"r²SCAN": -28.5, "r²SCAN+rVV10": -27.9, "PBEsol": -26.2, "HSE06": -29.3, "DD-PBE0": -30.5, "r²SCAN's_slowest_and_fastest_cells": [-33.5, -24.1]}, "400 °C": {"r²SCAN": -10.0, "r²SCAN+rVV10": -9.7, "PBEsol": -8.7, "HSE06": -10.4, "DD-PBE0": -11.1, "r²SCAN's_slowest_and_fastest_cells": [-12.8, -7.6]}}, "by_cell": {"cell 1": {"search": "472 pulls (40 of them drawing together atoms of the film that had lost a bond) and 17 bands met 370 sites and 17 converged saddles, in 32,055 force calls, of which the last 2,039 gained little or nothing.", "barrier_eV": {"r²SCAN": 3.44, "r²SCAN+rVV10": 3.38, "PBEsol": 3.3, "HSE06": 3.42, "DD-PBE0": 3.54}, "r²SCAN": {"lowest_site": {"film's_bonds_changed": {"broken": {"Si–O": 3, "C–H": 1}, "made": {"Si–O": 1, "Si–H": 1, "Si–C": 1}}, "neighbours_Å": "O 1.89, O 1.90, O 2.26, O 2.28, O 2.35, O 2.50", "guest's_Bader_charge_e": 2.1, "cell's_moment_μB": 0, "lowest_empty_level": {"over_the_film's_valence_edge_eV": 4.43, "share_on_the_guest": 0.77}, "film's_strain_energy_eV": 10.17, "atoms_within_3.6_Å_of_the_guest_xyz": "O -1.04 1.52 0.42; O 1.76 0.73 -0.01; O -0.04 0.29 -2.24; O 0.65 -1.41 1.68; O 0.87 -2.09 -0.65; O -2.03 -0.76 -1.24; Si 1.79 -2.23 0.72; Si -1.22 -0.79 -2.66; Si -0.82 3.00 -0.22; O 0.14 2.85 -1.55; Si 3.26 0.27 0.33; Si 0.44 1.82 -2.75; H -3.05 -0.15 1.62; O 3.14 -1.36 0.63; Si 0.13 -3.19 -1.65"}, "highest_top": {"distance_from_the_lowest_site_Å": 8.3, "film's_bonds_changed_since_then": {"broken": {"Si–O": 1, "Si–H": 1}, "made": {"Si–O": 3}}, "neighbours_Å": "H 1.80, O 2.02, O 2.02, O 2.55, O 2.75", "guest's_Bader_charge_e": 2.06, "cell's_moment_μB": 0, "highest_filled_level": {"over_the_film's_valence_edge_eV": -0.75, "share_on_the_guest": 0.15}, "lowest_empty_level": {"over_the_film's_valence_edge_eV": 2.8, "share_on_the_guest": 0.86}, "film's_strain_energy_eV": 8.99, "atoms_within_3.6_Å_of_the_guest_xyz": "H -1.70 0.52 0.22; O 1.79 0.64 0.66; O 0.92 -1.79 -0.17; O 0.99 -1.07 2.10; Si 2.27 -1.13 0.81; O 1.46 0.07 -2.33; O -0.16 -1.88 -2.53; Si 0.43 -2.87 -1.36; Si 2.27 1.92 1.64; O 3.23 -0.92 -0.59; Si 0.42 -0.63 -3.41; O 1.04 2.08 2.69"}, "hops": [{"top_eV": 1.42, "neighbours_at_the_top_Å": "O 1.90, O 1.91, O 2.25, O 2.27, O 2.33", "next_site_eV": 1.05, "neighbours_there_Å": "O 1.93, O 1.94, H 2.30, O 2.32, O 2.33, O 2.45, O 2.57, O 2.85", "guest_moves_Å": 3.2, "film's_largest_move_Å": 2.8, "lesser_sites_passed": 2}, {"top_eV": 3.22, "top_is": "the highest point of a pull or a band, as no saddle converged", "neighbours_at_the_top_Å": "O 1.87, O 2.16, H 2.21, O 2.32, O 2.34, O 2.49", "next_site_eV": 0.97, "neighbours_there_Å": "H 1.80, O 1.97, O 2.20, O 2.28, O 2.33, O 2.35", "guest_moves_Å": 1.4, "film's_largest_move_Å": 2.4}, {"top_eV": 2.96, "top_is": "the highest point of a pull or a band, as no saddle converged", "neighbours_at_the_top_Å": "H 1.80, O 2.14, O 2.17, O 2.23, O 2.26, O 2.36, O 2.80", "next_site_eV": 1.01, "neighbours_there_Å": "H 1.79, O 1.90, O 2.28, H 2.30, H 2.34, O 2.39, O 2.74", "guest_moves_Å": 1.7, "film's_largest_move_Å": 4.4}, {"top_eV": 1.88, "top_is": "the highest point of a pull or a band, as no saddle converged", "neighbours_at_the_top_Å": "H 1.78, O 1.93, O 2.13, H 2.25, O 2.43, O 2.80", "next_site_eV": 0.11, "neighbours_there_Å": "H 1.82, O 1.86, O 2.22, O 2.23, O 2.27", "guest_moves_Å": 4.1, "film's_largest_move_Å": 2.9, "lesser_sites_passed": 1}, {"top_eV": 3.44, "neighbours_at_the_top_Å": "H 1.80, O 2.02, O 2.02, O 2.55, O 2.75", "next_site_eV": 0.5, "neighbours_there_Å": "H 1.82, O 1.89, O 2.21, O 2.33, O 2.40, O 2.44", "guest_moves_Å": 2.9, "film's_largest_move_Å": 3.1, "lesser_sites_passed": 1}, {"top_eV": 0.94, "neighbours_at_the_top_Å": "H 1.84, O 1.99, O 2.21, O 2.27, O 2.29, O 2.51, O 2.91", "next_site_eV": 0.92, "neighbours_there_Å": "H 1.82, O 2.00, O 2.24, O 2.25, O 2.30, O 2.48, O 2.73", "guest_moves_Å": 0.4, "film's_largest_move_Å": 1.8, "lesser_sites_passed": 1}], "film's_bonds_changed_at_the_end": {"broken": {"Si–O": 2, "Si–H": 1}, "made": {"Si–O": 3}}, "lasting_change_in_the_film_eV": -3.19}}, "cell 2": {"search": "9 paths that a learned potential proposed, 721 pulls (158 of them drawing together atoms of the film that had lost a bond) and 19 bands met 520 sites and 55 converged saddles, in 51,873 force calls, of which the last 7,823 gained little or nothing.", "barrier_eV": {"r²SCAN": 2.75, "r²SCAN+rVV10": 2.73, "PBEsol": 2.58, "HSE06": 2.87, "DD-PBE0": 3.06}, "r²SCAN": {"lowest_site": {"film's_bonds_changed": {"broken": {"Si–O": 1, "C–H": 1}, "made": {"Si–H": 1}}, "neighbours_Å": "O 1.91, C 2.22, O 2.23, O 2.25, O 2.31, O 2.33", "guest's_Bader_charge_e": 1.99, "cell's_moment_μB": 0, "highest_filled_level": {"over_the_film's_valence_edge_eV": 0.25, "share_on_the_guest": 0.16}, "lowest_empty_level": {"over_the_film's_valence_edge_eV": 4.39, "share_on_the_guest": 0.76}, "film's_strain_energy_eV": 7.89, "atoms_within_3.6_Å_of_the_guest_xyz": "O -1.59 0.54 0.91; C -0.70 -0.10 -2.11; O 0.69 -1.66 1.32; O 2.02 0.99 0.13; O -1.01 -2.04 -0.37; O -0.08 2.33 0.09; H 0.14 -0.42 -2.75; Si -1.65 2.15 0.72; H -1.14 0.81 -2.52; Si -1.81 -1.48 -1.74; Si -0.50 -2.78 0.97; Si 1.52 2.60 0.01; Si 1.97 -1.56 2.39; Si 3.52 0.31 0.51"}, "highest_top": {"distance_from_the_lowest_site_Å": 9.2, "film's_bonds_changed_since_then": {"broken": {"Si–H": 1, "Si–O": 1}, "made": {"Si–O": 1, "C–H": 1}}, "neighbours_Å": "O 1.88, O 2.29, O 2.30, Si 2.75", "guest's_Bader_charge_e": 1.85, "cell's_moment_μB": 0, "highest_filled_level": {"over_the_film's_valence_edge_eV": 1.03, "share_on_the_guest": 0.29}, "lowest_empty_level": {"over_the_film's_valence_edge_eV": 2.72, "share_on_the_guest": 0.83}, "film's_strain_energy_eV": 7.0, "atoms_within_3.6_Å_of_the_guest_xyz": "O -0.39 -1.77 0.52; O -1.06 -1.08 -1.72; O -1.33 1.36 -1.30; Si -0.59 -2.49 -0.93; Si 2.51 -0.50 1.02; Si -2.17 0.07 -2.04; O 1.48 -0.56 -2.86; O 0.84 -2.80 -1.63; O 3.57 -0.28 -0.22"}, "hops": [{"top_eV": 2.34, "top_is": "the highest point of a pull or a band, as no saddle converged", "neighbours_at_the_top_Å": "O 1.84, H 2.02, C 2.23, O 2.41, O 2.60, O 2.77", "next_site_eV": 0.22, "neighbours_there_Å": "O 1.87, C 2.22, O 2.31, O 2.33, O 2.35, O 2.48", "guest_moves_Å": 1.1, "film's_largest_move_Å": 4.0, "lesser_sites_passed": 6}, {"top_eV": 2.54, "neighbours_at_the_top_Å": "O 1.84, H 1.88, O 2.22, O 2.40, O 2.70", "next_site_eV": 1.17, "neighbours_there_Å": "O 1.85, O 2.30, H 2.33, O 2.35, O 2.47, Si 2.72", "guest_moves_Å": 2.8, "film's_largest_move_Å": 3.0, "lesser_sites_passed": 4}, {"top_eV": 2.73, "neighbours_at_the_top_Å": "H 2.06, O 2.23, O 2.24, O 2.33, O 2.35, O 2.62", "next_site_eV": 1.01, "neighbours_there_Å": "H 1.83, C 2.15, O 2.17, O 2.19, O 2.28", "guest_moves_Å": 4.9, "film's_largest_move_Å": 3.5, "lesser_sites_passed": 5}, {"top_eV": 2.59, "neighbours_at_the_top_Å": "H 1.75, O 2.16, C 2.17, O 2.21, O 2.53, O 2.61, O 2.95", "next_site_eV": 0.41, "neighbours_there_Å": "O 1.88, C 2.17, H 2.21, O 2.23, O 2.26, O 2.92", "guest_moves_Å": 1.6, "film's_largest_move_Å": 6.2, "lesser_sites_passed": 2}, {"top_eV": 1.83, "top_is": "the highest point of a pull or a band, as no saddle converged", "neighbours_at_the_top_Å": "H 2.01, C 2.17, O 2.21, O 2.23, O 2.25, O 2.36, O 2.67", "next_site_eV": 0.4, "neighbours_there_Å": "O 1.89, C 2.19, O 2.22, H 2.26, O 2.27, O 2.56", "guest_moves_Å": 0.4, "film's_largest_move_Å": 1.8, "lesser_sites_passed": 1}, {"top_eV": 2.75, "neighbours_at_the_top_Å": "O 1.88, O 2.29, O 2.30, Si 2.75", "next_site_eV": 1.88, "neighbours_there_Å": "O 1.90, O 2.23, O 2.29, O 2.35, Si 2.56", "guest_moves_Å": 3.0, "film's_largest_move_Å": 5.1, "lesser_sites_passed": 7}], "film's_bonds_changed_at_the_end": {"broken": {"Si–H": 1, "Si–O": 1}, "made": {"Si–O": 1, "C–H": 1}}, "lasting_change_in_the_film_eV": -2.26}}, "cell 3": {"search": "8 paths that a learned potential proposed, 387 pulls (30 of them drawing together atoms of the film that had lost a bond) and 9 bands met 277 sites and 42 converged saddles, in 24,380 force calls, of which the last 8,075 gained little or nothing.", "barrier_eV": {"r²SCAN": 3.03, "r²SCAN+rVV10": 2.98, "PBEsol": 2.82, "HSE06": 3.1, "DD-PBE0": 3.06}, "r²SCAN": {"lowest_site": {"film's_bonds_changed": {"broken": {"Si–O": 1, "C–H": 2}, "made": {"Si–H": 1, "C–H": 1}}, "neighbours_Å": "O 1.91, C 2.18, O 2.26, O 2.27, O 2.29", "guest's_Bader_charge_e": 2.03, "cell's_moment_μB": 0, "highest_filled_level": {"over_the_film's_valence_edge_eV": -0.02, "share_on_the_guest": 0.17}, "lowest_empty_level": {"over_the_film's_valence_edge_eV": 4.02, "share_on_the_guest": 0.79}, "film's_strain_energy_eV": 8.18, "atoms_within_3.6_Å_of_the_guest_xyz": "O 0.61 -1.67 0.70; C -1.88 0.84 0.72; O 0.89 1.47 -1.47; O 1.48 1.48 0.87; O -0.71 -0.20 -2.17; H -1.86 1.83 0.25; H -1.90 0.98 1.80; Si 0.51 0.69 -2.88; Si 2.00 2.26 -0.52; Si -3.35 -0.11 0.21; O -3.06 -0.85 -1.21; Si 1.71 -2.77 1.21; H -0.33 0.79 3.39; Si 1.76 1.71 2.52; Si -2.24 -0.82 -2.59; H 2.31 -0.93 -2.52"}, "highest_top": {"distance_from_the_lowest_site_Å": 4.1, "film's_bonds_changed_since_then": {"broken": {"Si–H": 1}, "made": {"Si–O": 1}}, "neighbours_Å": "H 1.74, O 2.13, C 2.23, O 2.29, O 2.37, O 2.37, O 2.40", "guest's_Bader_charge_e": 1.88, "cell's_moment_μB": 0, "highest_filled_level": {"over_the_film's_valence_edge_eV": 0.48, "share_on_the_guest": 0.15}, "lowest_empty_level": {"over_the_film's_valence_edge_eV": 4.17, "share_on_the_guest": 0.75}, "film's_strain_energy_eV": 7.81, "atoms_within_3.6_Å_of_the_guest_xyz": "H 0.86 0.69 1.35; O 1.96 -0.83 0.05; C 0.49 1.78 -1.25; O -1.58 1.21 1.15; O 0.25 -1.85 1.46; O -1.93 0.54 -1.27; O -1.99 -1.22 0.55; H 0.61 2.34 -0.30; Si -2.59 0.28 0.21; Si 1.80 -1.30 1.67; Si -1.11 1.85 -2.08; H 1.34 1.98 -1.90; Si -1.35 -2.09 1.83; Si 3.23 -0.76 -1.06; Si -1.37 1.97 2.64; O 0.20 1.84 3.05"}, "hops": [{"top_eV": 1.88, "top_is": "the highest point of a pull or a band, as no saddle converged", "neighbours_at_the_top_Å": "O 1.84, C 2.18, O 2.31, O 2.73", "next_site_eV": 1.07, "neighbours_there_Å": "O 1.87, C 2.18, H 2.19, O 2.32, O 2.44, O 2.50", "guest_moves_Å": 3.4, "film's_largest_move_Å": 2.6}, {"top_eV": 3.03, "top_is": "the highest point of a pull or a band, as no saddle converged", "neighbours_at_the_top_Å": "H 1.74, O 2.13, C 2.23, O 2.29, O 2.37, O 2.37, O 2.40", "next_site_eV": 1.1, "neighbours_there_Å": "H 1.81, C 2.16, O 2.23, O 2.23, O 2.49, O 2.58", "guest_moves_Å": 2.7, "film's_largest_move_Å": 3.9, "lesser_sites_passed": 1}, {"top_eV": 2.55, "top_is": "the highest point of a pull or a band, as no saddle converged", "neighbours_at_the_top_Å": "H 1.77, C 2.12, O 2.29, H 2.49, O 2.52, O 2.89", "next_site_eV": 0.79, "neighbours_there_Å": "H 1.81, C 2.15, O 2.22, O 2.22, O 2.23", "guest_moves_Å": 4.2, "film's_largest_move_Å": 4.8, "lesser_sites_passed": 2}, {"top_eV": 2.98, "neighbours_at_the_top_Å": "H 1.80, H 1.86, O 2.21, H 2.34, O 2.54", "next_site_eV": 0.52, "neighbours_there_Å": "H 1.81, C 2.24, O 2.27, O 2.27, O 2.39, O 2.45", "guest_moves_Å": 7.7, "film's_largest_move_Å": 6.4, "lesser_sites_passed": 10}, {"top_eV": 3.01, "top_is": "the highest point of a pull or a band, as no saddle converged", "neighbours_at_the_top_Å": "O 2.13, O 2.17, O 2.20, O 2.21, O 2.91", "next_site_eV": 2.25, "neighbours_there_Å": "O 2.18, O 2.22, O 2.22, O 2.31, O 2.32", "guest_moves_Å": 3.2, "film's_largest_move_Å": 2.4, "lesser_sites_passed": 1}, {"top_eV": 2.38, "neighbours_at_the_top_Å": "O 2.22, O 2.23, O 2.32, O 2.45, O 2.93", "next_site_eV": 2.45, "neighbours_there_Å": "O 2.23, O 2.24, O 2.26, O 2.31", "guest_moves_Å": 1.8, "film's_largest_move_Å": 1.7}], "film's_bonds_changed_at_the_end": {"broken": {"Si–H": 1, "C–H": 1}, "made": {"Si–O": 1, "C–H": 2}}, "lasting_change_in_the_film_eV": -3.77}}}, "doubts": ["Some of these results are doubtful; see the notes after them."], "notes_on_the_results": {"doubts": ["The highest top in cell 3 is the highest point of a pull or a band, as no saddle converged, so it's rough."]}, "run_times": ["further relaxations at one charge, in r²SCAN at the searches' cutoff, in our DFT code (145 atoms): 135 s on one H200.", "a stretch of the search for hops, in r²SCAN at the searches' cutoff, in our DFT code, 3 runs (145 atoms): 482 to 1,953 s each on one H200.", "searches for saddles and their ends with a learned potential, and not DFT, 6 runs (145 atoms): 803 to 1,158 s each on one shared H100.", "single points in r²SCAN, with the search for lower states, in our DFT code, 12 runs (144 to 145 atoms): 136 to 2,797 s each on 8 vCPUs (AMD EPYC, AMD EPYC 9755, Intel Xeon, Intel Xeon 6975P-C).", "single points in r²SCAN, then r²SCAN+rVV10, then PBEsol, with the search for lower states, in our DFT code, 8 runs (145 atoms): 141 to 1,182 s each on 8 vCPUs (AMD EPYC, AMD EPYC 9755, Intel Xeon).", "single points in HSE06, then DD-PBE0, with the search for lower states, in our DFT code, 8 runs (145 atoms): 32 to 122 s each on one H100.", "relaxations of the film with the guest taken out, in r²SCAN at the searches' cutoff, in our DFT code, 3 runs (144 atoms): 561 to 860 s each on 4 vCPUs (AMD EPYC, AMD EPYC 9755).", "further relaxations at one charge, in r²SCAN at the searches' cutoff, in our DFT code, 2 runs (145 atoms): 2,058 to 2,315 s each on 8 vCPUs (AMD EPYC).", "a stretch of the search for hops, in r²SCAN at the searches' cutoff, in our DFT code, 9 runs (145 atoms): 4,103 to 7,904 s each on 16 vCPUs (AMD EPYC, AMD EPYC 9755, Intel Xeon 6975P-C).", "saddles from proposed paths, in r²SCAN at the searches' cutoff, in our DFT code, 2 runs (145 atoms): 6,267 to 25,156 s each on 8 vCPUs (AMD EPYC, Intel Xeon).", "a stretch of the search for hops, in r²SCAN at the searches' cutoff, in our DFT code, 3 runs (145 atoms): 195 to 4,211 s each on one H100."]}